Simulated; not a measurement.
{"formula": "BaSnO3", "space_group": "Pm-3m", "property": "barrier to an ion's migration", "of": {"ion": "Ba", "charge": 2, "mechanism": "interstitial", "path": "the easiest"}, "method": {"name": "r²SCAN in a supercell, on paths from nudged elastic bands in the learned potential PET-MAD", "program": "The DFT code, with UPET 0.3.1 and ASE 3.30 for the paths", "known_error": "For insulators' own interstitials we have compared only four barriers with measurements, and plain r²SCAN was 0.2 to 0.4 eV too low for F in three fluorites, and 0.06 for Ag in AgBr."}, "notes": ["The barrier is the least energy, above the lowest form of one isolated interstitial, at which the hops that were found join into an endless path. The energy to make the interstitial, its binding to other defects, and zero-point motion are left out.", "The supercell has 80 atoms and repeats every 11.7 Å, with the crystal's lattice held. The interstitial is made by adding Ba²⁺, against a uniform background charge, so no polaron goes with it.", "The potential's own values, the hops' lengths, the neighbours at the saddle and the size corrections come from structures that the learned potential PET-MAD relaxed and DFT didn't. The potential was trained on r²SCAN, and has no notion of charge.", "Each energy has its own size correction, for the strain between the defect and its periodic copies, which the potential finds in a cell of 320 atoms.", "Fixed settings of the search for hops, unless a run says otherwise: BFGS relaxes the defect's forms to 0.015 eV/Å or for 150 steps, whichever comes first. A band starts with 5 to 9 images between its ends, and has springs of 1 eV/Å² and the improved tangent. FIRE moves it to 0.3 eV/Å or for 25 steps, and then, with its top image climbing and looser limits for the others, to 0.04 eV/Å or for 80 steps. A band that passes a resting place is split there. A top image that hasn't settled is then moved on its own, by BFGS. A hop is given up if its ends relax to other places, if over 0.12 eV/Å is left on its top image, or if an atom jumps over 2.2 Å between images. In a larger cell BFGS relaxes each form and saddle to 0.01 eV/Å or for 110 steps, with a saddle kept from moving along its band. Any band still running 120 minutes into the search is stopped, and so is any relaxation at 180 minutes.", "Fixed settings of DFT's correction of a hop: it takes up to 10 quasi-Newton steps, which start from the potential's force constants and move no atom over 0.2 Å. They end once the next is predicted to change the energy by under 0.02 eV, or 0.06 after the last that is allowed, and that change is added. A saddle whose first forces reach 0.15 eV/Å (rms) is also tested by a step off it.", "The values leave out spin–orbit coupling.", "The remaining notes are on the crystal's structure and ground state.", "The gap of an oxide of Zn, Cd, In or tetravalent Sn in r²SCAN is often half the real one."], "caution": "Some of these results are doubtful; see the notes after them.", "values": {"barrier_eV": 0.69, "path_crosses_the_crystal": "along ⟨100⟩, or along a like direction in a separate row", "hops_calculated_in_DFT": [{"between": "two like forms of the interstitial", "atoms_move_by_Å": [1.44, 1.35, 1.35], "saddle_above_the_lowest_form_eV": 0.69}], "neighbours_of_the_ion_that_moves_farthest": {"at_the_limiting_saddle": "4 O at 2.38 Å and 4 Sn at 3.04 Å", "nearest_other_atom_there": "Ba at 2.85 Å", "nearest_O_there_had_they_not_moved": "2.05 to 2.08 Å"}, "size_correction_in_the_barrier_eV": 0.0, "by_the_learned_potential_alone": {"barrier_eV": 0.67, "energies_along_the_limiting_hop_without_size_correction_eV": [0.0, 0.11, 0.47, 0.68, 0.43, 0.09, 0.0], "limiting_hop_bows_by_Å": 0.0}}, "structure": {"cell": {"a": 4.131}, "sites": [["Ba", "1a", 0, 0, 0], ["Sn", "1b", 0.5, 0.5, 0.5], ["O", "3c", 0, 0.5, 0.5]], "relaxed_in": "r²SCAN", "starting_structure": "a measured one from the Crystallography Open Database"}, "ground_state": {"method": "r²SCAN", "program": "dft", "energy_above_hull_meV_per_atom": 0, "magnetic_order": "none"}, "notes_on_the_results": {"notes": ["As the potential relaxes it, without DFT, the interstitial is a pair of Ba atoms 2.69 Å apart, in place of one on a site of Ba.", "For the interstitial and the saddle, DFT's energy is that of a structure which the potential relaxed and DFT didn't, since DFT's forces on it were already small.", "On the potential's interstitial and saddle, r²SCAN found forces of 0.05 eV/Å (rms), so small that the energy to be gained by relaxing was only estimated.", "Joining hops into one network in all three directions takes 1.77 eV, by a calculation that rests partly on structures which only the potential relaxed.", "In the supercell the potential has 0.68 eV for the saddle that limits its own easiest path, and on the same structures, with no atom moved, a second potential, PET-OMat, has 0.68 eV.", "The search follows a limited number of forms and hops, and can miss a lower path. Of 3 candidate hops, 2 were followed to a saddle."]}, "run_times": {"this_property": ["The learned potential PET-MAD, relaxations and nudged elastic bands for an interstitial's hops (81 atoms, at least 2 paths, minima and saddles relaxed again with 321 atoms): 5.9 min on 16 vCPUs (AMD EPYC).", "The learned potential PET-MAD, finite-difference Hessian to precondition DFT's steps, 2 runs (81 atoms): 91 s each on 4 vCPUs (AMD EPYC).", "r²SCAN single point, 2 runs (81 atoms, 1 k-point, charged cell): 56 to 57 s each on 4 vCPUs (Intel Xeon).", "Together these used 1.9 vCPU-hours."]}}